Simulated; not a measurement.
{"formula": "CaZn3(CO3)4", "space_group": "R32", "property": "surface energy and band edges", "of": {"face": "(1 1 -2 3)", "terminations": ["half a plane of O, with C (out of ZnC2) at 0.71 Å, Ca at 0.80 Å, half a plane of O at 1.02 Å, O at 1.12 Å, O at 1.52 Å, half a plane of Zn at 2.03 Å, C at 2.14 Å, 2 O at 2.31 Å, 2 O (out of 3 O) at 2.50 Å and ZnC2 at 2.97 Å beneath it as cut", "O (out of 3 O), with half a plane of Zn at 0.53 Å, C at 0.62 Å, 2 O at 0.93 Å, half a plane of O at 1.55 Å, O at 1.63 Å, ZnC (out of ZnC2) at 1.89 Å, 3 O at 2.32 Å, half a plane of O at 2.51 Å and C at 2.71 Å beneath it as cut"]}, "method": {"name": "r²SCAN on a slab, with HSE06 for the band edges that are marked so", "program": "dft", "known_error": "In our tests on ten faces, ionisation energies were on average 0.4 eV off in HSE06 and 0.8 in r²SCAN, and up to 1.1 and 1.7 too low (MgO), and seven faces' affinities 0.3 and 0.4 eV off on average, and up to 0.9 and 1.2; the surface energy is untested."}, "notes": ["The band edges are the crystal's own, and leave out the face's states in the gap, which either side may hold.", "The cut isn't flat, but goes round some atoms.", "The cut breaks 10.0 Zn–O (2.04 to 2.13 Å) and 3.3 Ca–O (2.38 Å) bonds per nm², for the two new faces together.", "The slab's two sides differ, so its energy and stress are their means, and any pair of numbers is in the order of the terminations.", "The slab is bare and stoichiometric. A learned potential (PET-OMat) chose its cut and starting positions, from which r²SCAN relaxed it, with its middle held. A reconstruction may have been missed.", "The remaining notes are on the crystal's structure and ground state.", "The gap in r²SCAN is typically 20 to 30% too narrow, by our tests."], "caution": "Some of these results are doubtful; see the notes after them.", "values": {"mean_surface_energy_J_per_m2": 0.6, "ionisation_energy_eV": [6.4, 7.08], "electron_affinity_eV": [1.79, 2.47], "ionisation_energy_hse06_eV": [7.36, 8.01], "electron_affinity_hse06_eV": [1.36, 2.01], "filled_surface_states_above_valence_top_eV": 0.32, "empty_surface_states_below_conduction_bottom_eV": 0.24, "mean_tensile_surface_stress_averaged_over_directions_N_per_m": 1.0, "outer_atoms_move_out_from_slab_middle_A": [{"O": -0.34}, {"O": -0.2}]}, "structure": {"cell": {"a": 9.53, "c": 7.807}, "sites": [["Ca", "3a", 0, 0, 0], ["Zn", "9d", 0.5379, 0, 0], ["C", "3b", 0, 0, 0.5], ["C", "9e", 0.4581, 0, 0.5], ["O", "9e", 0.5932, 0, 0.5], ["O", "9e", 0.8651, 0, 0.5], ["O", "18f", 0.0076, 0.2054, 0.1807]], "relaxed_in": "r²SCAN", "starting_structure": "a calculated one from the Alexandria database", "slab": {"atoms": 160, "thickness_A": 18.3, "surface_cell": {"a": 6.09, "b": 14.79, "gamma": 84.7}}}, "ground_state": {"method": "r²SCAN", "program": "dft", "energy_above_hull_meV_per_atom": 16, "magnetic_order": "none"}, "notes_on_the_results": {"notes": ["The surface energy isn't converged with thickness: a thinner slab gives 0.65 J/m².", "The surface stress isn't converged with thickness: a thinner slab gives 1.3 N/m.", "Another cut of this face gives 0.62 J/m², as the mean of its two sides."]}, "run_times": {"this_property": ["The learned potential PET-OMat, first guess at the structure, which DFT may not use (20 atoms): 10 s on 4 vCPUs (Intel Xeon).", "The learned potential PET-OMat, screening and relaxations of candidate slabs, 3 runs (at most 128 atoms): from 3.3 min (1 face) to 15 min (12 faces) on 16 vCPUs, summing to 23 min.", "r²SCAN single point, 13 runs (cell with vacuum): from 16 s (100 atoms, 2 k-points) to 1.8 min (160 atoms, 8 k-points) on 16 vCPUs, summing to 9.7 min.", "r²SCAN single point, 5 runs: from 10 s (20 atoms, 80 k-points) to 67 s (60 atoms, 4 k-points, cell with vacuum) on 4 vCPUs, summing to 2.0 min.", "r²SCAN relaxation in a fixed cell, 8 runs (cell with vacuum): from 18 s (40 atoms, 9 k-points, 7 steps) to 2.6 min (160 atoms, 6 k-points, 7 steps) on 16 vCPUs, summing to 9.4 min.", "r²SCAN single point with band energies, 4 runs (cell with vacuum): from 43 s (60 atoms, 16 k-points, bands at 20 k-points) to 6.2 min (160 atoms, 8 k-points, bands at 17 k-points) on 16 vCPUs, summing to 12 min.", "r²SCAN single point with band energies, 2 runs (20 atoms, bands at 1 k-point): 4 s (3×3×3 k-mesh) and 6 s (54 k-points) on 4 vCPUs (AMD EPYC).", "HSE06 single point with band energies (20 atoms, 3×3×3 k-mesh, bands at 3 k-points): 19 s on 16 vCPUs (AMD EPYC).", "HSE06 single point, 4 runs (cell with vacuum): from 20 s (40 atoms, 4 k-points) to 2.7 min (100 atoms, 2 k-points) on 16 vCPUs, summing to 5.0 min.", "Together these used 16 vCPU-hours.", "These runs were for 4 cuts of its faces together."]}}